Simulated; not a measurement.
{"formula": "Li2PbTeO6", "space_group": "Pnn2", "property": "effective masses", "method": {"name": "r²SCAN without spin–orbit coupling or phonons, as the bare bands' conductivity masses, averaged over each edge's carriers at 300 K", "program": "The DFT code and BoltzTraP2 26.3.1", "known_error": "We have no test on bands as narrow as its holes', whose masses depend strongly on the functional, and whose real carriers often hop as small polarons, while in our tests the electrons' masses of 12 semiconductors were 8% off HSE06's."}, "notes": ["A carrier's mass is the harmonic mean over directions.", "The distance to the next band is the least at one k-point, among the states within 0.1 eV of the edge.", "Spin–orbit coupling on its heavy atoms can change the masses markedly.", "Coordinates of k are in the reciprocal axes of the conventional cell.", "The remaining notes are on the crystal's structure and ground state.", "The gap in r²SCAN is typically 20 to 30% too narrow, by our tests."], "structure": {"cell": {"a": 4.988, "b": 5.292, "c": 8.76}, "sites": [["Li", "2a", 0, 0, 0], ["Li", "2b", 0, 0.5, 0.3741], ["Pb", "2a", 0, 0, 0.5888], ["Te", "2b", 0, 0.5, 0.7837], ["O", "4c", 0.2103, 0.3479, 0.6193], ["O", "4c", 0.2127, 0.8016, 0.7805], ["O", "4c", 0.2223, 0.3289, 0.9325]], "relaxed_in": "r²SCAN", "starting_structure": "a calculated one from the Open Quantum Materials Database"}, "values": {"electron_mass_mₑ": 0.46, "electron_masses_by_direction_mₑ": {"along c": 0.4, "along b": 0.43, "along a": 0.6}, "electron_density_of_states_mass_mₑ": 0.45, "effective_density_of_conduction_states_at_300_K_per_cm3": 7.7e+18, "conduction_bottom_at": "Γ", "distance_to_the_next_conduction_band_eV": 1.41, "hole_mass_mₑ": 3.9, "hole_masses_by_direction_mₑ": {"along c": 1.9, "along a": 7.4, "along b": 9.9}, "hole_density_of_states_mass_mₑ": 6.6, "effective_density_of_valence_states_at_300_K_per_cm3": 4.2e+20, "valence_top_at": "near k = (0, 0.19, 0)", "distance_to_the_next_valence_band_eV": 0.02}, "ground_state": {"method": "r²SCAN", "program": "dft", "energy_above_hull_meV_per_atom": 0, "magnetic_order": "none"}, "run_times": {"this_property": ["r²SCAN single point with band energies, 5 runs (20 atoms, 48 k-points): from 10 s (bands at 52 k-points) to 27 s (bands at 261 k-points) on 16 vCPUs (AMD EPYC), summing to 1.7 min.", "r²SCAN single point with band energies, 2 runs (20 atoms, 48 k-points): 11 s (bands at 1 k-point) and 21 s (bands at 33 k-points) on 4 vCPUs (AMD EPYC).", "BoltzTraP2, band interpolation and Boltzmann transport (20 atoms, 7 bands, 528 irreducible k-points): 20 s on 4 vCPUs (AMD EPYC).", "Together these used 31 vCPU-minutes."]}}